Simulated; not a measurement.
{"formula": "Hg3Se2Br2", "space_group": "C2/m", "property": "an insulator's optical gap, which is its quasiparticle gap less the exciton's binding", "method": {"name": "G₀W₀ with the Wannier–Mott model, starting from the crystal as relaxed in r²SCAN+rVV10", "program": "dft", "as_run": ["Optical gap by G₀W₀, with the Wannier–Mott model in place of the Bethe–Salpeter equation, in the DFT code, from r²SCAN's states on its structure from r²SCAN+rVV10. Spin–orbit coupling, phonons and the ions' screening are left out."], "by_quantity": ["optical gap: G₀W₀ and the Wannier–Mott model, for the lowest exciton, which may be dark or indirect; estimated for the indirect exciton, with the direct one at 2.75 eV, and with the binding by the Wannier–Mott model"], "in_general": "The lowest singlet exciton's binding energy is taken off G₀W₀'s gap from r²SCAN, which copper can make 1 eV too low. Spin–orbit coupling, phonons and the ions' screening are left out. The result missed 45 measured optical gaps above 3 eV by 0.4 eV on average, against HSE06's 0.8. It was 0.3 eV too high in d⁰ and f⁰ oxides under 5 eV, probably partly because our basis is incomplete, and averaged 0.3 too low above 5 eV. The DFT code calculates the quasiparticle levels and solves the equation. Our own scripts extrapolate both in k-points and basis, subtract the binding from the gap, and use the Wannier–Mott formula for an exciton that is too wide.", "caveats": ["No parameter was fitted to measurement, but r²SCAN is G₀W₀'s usual start here because it came nearest to measured gaps in tests, which may have included this crystal."]}, "notes": ["Optical gap by G₀W₀, with the Wannier–Mott model in place of the Bethe–Salpeter equation, in the DFT code, from r²SCAN's states on its structure from r²SCAN+rVV10. Spin–orbit coupling, phonons and the ions' screening are left out."], "structure": {"cell": {"a": 17.515, "b": 9.339, "c": 9.889, "beta": 90.53}, "sites": [["Hg", "4e", 0.25, 0.25, 0], ["Hg", "4g", 0, 0.2382, 0], ["Hg", "4i", 0.2262, 0, 0.2842], ["Hg", "4i", 0.4723, 0, 0.7263], ["Hg", "8j", 0.1231, 0.224, 0.7044], ["Se", "8j", 0.0202, 0.232, 0.2535], ["Se", "8j", 0.2334, 0.268, 0.2538], ["Br", "4i", 0.1173, 0, 0.5057], ["Br", "4i", 0.1272, 0, 0.9764], ["Br", "4i", 0.3762, 0, 0.4718], ["Br", "4i", 0.3768, 0, 0.0259]], "relaxed_in": "r²SCAN+rVV10", "starting_structure": "a measured one from the Crystallography Open Database"}, "values": {"optical_gap_by_G₀W₀_and_the_Wannier–Mott_model_in_eV": "2.62 (estimated for the indirect exciton, with the direct one at 2.75 eV, and with the binding by the Wannier–Mott model)", "energy_of_the_lowest_direct_exciton_by_G₀W₀_and_the_Wannier–Mott_model_in_eV": 2.75, "excess_of_the_least_direct_gap_over_the_band_gap_by_G₀W₀_before_the_exciton_in_eV": 0.13, "binding_energy_of_the_exciton_that_the_optical_gap_counts_in_eV": "0.08 (by the Wannier–Mott model)", "band_gap_by_G₀W₀_before_the_exciton_in_eV": 2.7, "is_found_to_have_a_dark_or_weak_lowest_exciton_with_no_bright_line_within_0.4_eV_(counted_as_no_if_its_brightness_isn't_calculated)": false}, "notes_on_the_results": {"notes": ["Band gap by G₀W₀: 2.70 eV, indirect, from the zone-boundary point k = (1, 0, 0) to Γ. The least direct gap is 2.83 eV, at Γ. Here k is in the reciprocal axes of the conventional cell.", "The bands' curvature at r²SCAN's least direct gap suggests an exciton with a radius of 16 Å, too wide for the equation's k-meshes, so the equation wasn't tried. The Wannier–Mott model stands in, with r²SCAN's masses and an electronic permittivity of 5.90 by perturbation theory. It gives a binding energy of 0.08 eV. The exciton's brightness isn't calculated.", "Optical gap: 2.62 eV, with a numerical error of about 0.07 eV. That is an estimate of the indirect exciton's energy. Only the direct exciton is calculated, which lies at 2.75 eV, and the indirect one is taken to be bound as strongly. Light makes an indirect exciton only with a phonon, so absorption begins weakly.", "Spin–orbit coupling narrows r²SCAN's gap by 0.05 eV, which isn't included."], "on_the_method": {"caveats": ["The bands' curvature at r²SCAN's least direct gap suggests an exciton with a radius of 16 Å, too wide for the equation's k-meshes, so the equation wasn't tried. The Wannier–Mott model stands in, with r²SCAN's masses and an electronic permittivity of 5.90 by perturbation theory. It gives a binding energy of 0.08 eV.", "Optical gap: 2.62 eV, with a numerical error of about 0.07 eV. That is an estimate of the indirect exciton's energy."], "uncertainty_of_the_calculation": {"optical gap": "0.07 eV"}}}, "run_times": {"this_calculation": ["G₀W₀@r²SCAN quasiparticle energies with their ground state, 3 runs (28 atoms): from 44 s (1 k-point, 2,228 bands, 105 eV screening cutoff) to 89 s (4 k-points, 2,048 bands, 100 eV screening cutoff) on 16 vCPUs, summing to 3.3 min.", "G₀W₀@r²SCAN quasiparticle energies with their ground state, 2 runs (28 atoms): 2.4 min (2×2×2 k-mesh, 2,048 bands, 100 eV screening cutoff) and 3.5 min (1 k-point, 7,951 bands, 260 eV screening cutoff) on 60 vCPUs (AMD EPYC).", "G₀W₀@r²SCAN quasiparticle energies with their ground state (28 atoms, 1 k-point, 2,048 bands, 100 eV screening cutoff): 48 s on 4 vCPUs (AMD EPYC).", "r²SCAN single point (28 atoms, 18 k-points): 31 s on 4 vCPUs (AMD EPYC).", "r²SCAN single point (28 atoms, 50 k-points): 51 s on 16 vCPUs (Intel Xeon).", "r²SCAN single point with band energies, 3 runs (28 atoms): from 18 s (18 k-points, bands at 10 k-points) to 33 s (50 k-points, bands at 53 k-points) on 16 vCPUs, summing to 80 s.", "r²SCAN DFPT permittivity and Born charges with their ground state (28 atoms, 36 k-points, 48-point k-mesh for the field's response in a reduced basis): 22 min on 16 vCPUs (Intel Xeon).", "r²SCAN+SOC single point with band energies (28 atoms, 18 k-points, with a search for the band edges over many further k-points): 54 s on 16 vCPUs (AMD EPYC).", "Together these used 14 vCPU-hours."]}}